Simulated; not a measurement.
{"formula": "YScAg4", "space_group": "C2/m", "property": "relaxed structure and formation energy", "method": {"name": "r²SCAN", "program": "dft", "known_error": "On alloys and other crystals with few anions or none in our tests, it missed measured formation enthalpies by 0.05 eV per atom and volumes by 1.5% on average. Its competing phases and elements may have used any of our builds. Put on one zero, their energies agreed within 0.13 meV per atom in nine of ten, but about one magnetic run in fifty ended in another state."}, "notes": ["A learned potential took the relaxation's first steps, and DFT finished it. No distortion of lower symmetry was looked for, except any that an order of spins or orbitals brings, so the crystal may be unstable against one.", "The hull is built from a list of measured and predicted phases of these elements, in the same method. Most of those were relaxed by a learned potential and then loosely by DFT, which in a few left the potential's cell as it was.", "In our tests the cohesive energies of 22 transition metals missed by 0.4 eV per atom on average, and a compound carries its elements' errors in proportion.", "The states at the Fermi level are averaged over about 0.1 eV.", "A label such as Ag1 counts that element's sites, in the structure's order.", "The formation energy is relative to hcp Y (ferromagnetic in r²SCAN, unlike the real metal; the moments lower that metal by about 40 meV per Y atom), hcp Sc (ferromagnetic in r²SCAN, unlike the real metal; the moments lower that metal by about 40 meV per Sc atom) and fcc Ag."], "structure": {"cell": {"a": 9.726, "b": 3.643, "c": 7.25, "beta": 111.5}, "sites": [["Y", "2a", 0, 0, 0], ["Sc", "2c", 0, 0, 0.5], ["Ag", "4i", 0.3317, 0, 0.6541], ["Ag", "4i", 0.3328, 0, 0.1813]], "relaxed_in": "r²SCAN", "before_relaxation": {"source": "a calculated one from the Alexandria database", "space_group": "C2/m", "cell": {"a": 9.81, "b": 3.657, "c": 7.347, "beta": 111.68}, "sites": [["Y", "2a", 0, 0, 0], ["Sc", "2c", 0, 0, 0.5], ["Ag", "4i", 0.3324, 0, 0.655], ["Ag", "4i", 0.3334, 0, 0.1805]]}}, "values": {"formation_energy_eV_per_atom": -0.294, "energy_above_hull_meV_per_atom": 9, "cohesive_energy_eV_per_atom": 3.57, "band_gap_eV": 0.0, "states_at_fermi_level_per_eV_per_atom": 0.39, "unenhanced_sommerfeld_coefficient_mJ_per_K2_per_mol_of_atoms": 0.91, "density_g_per_cm3": 7.86, "volume_Å3_per_atom": 19.91, "magnetic_order": "none", "dimensions_of_bonding": 3, "is_polar": false, "nearest_neighbours_Å": {"Ag–Ag": 2.87, "Sc–Ag": 2.92, "Y–Ag": 3.01}, "neighbours": {"Y": "10 Ag (2 at 3.01, 4 at 3.04 and 4 at 3.05 Å), 2 Sc at 3.62 Å and 2 Y at 3.64 Å", "Sc": "10 Ag (4 at 2.92, 4 at 2.93 and 2 at 3.00 Å), 2 Y at 3.62 Å and 2 Sc at 3.64 Å", "Ag1": "6 Ag (5 at 2.87 to 3.04 and 1 at 3.43 Å), 3 Sc (2 at 2.93 and 1 at 3.00 Å) and 2 Y at 3.05 Å", "Ag2": "2 Sc at 2.92 Å, 6 Ag at 2.95 to 3.43 Å and 3 Y (1 at 3.01 and 2 at 3.04 Å)"}, "lowest_mixture_of_other_formulas": [{"formula": "ScAg2", "space_group": "I4/mmm", "share_of_atoms": 0.5, "formation_energy_eV_per_atom": -0.292, "structure_is_from": "the Materials Project"}, {"formula": "YAg2", "space_group": "I4/mmm", "share_of_atoms": 0.5, "formation_energy_eV_per_atom": -0.315, "structure_is_from": "the Materials Project"}], "energy_above_that_mixture_meV_per_atom": 9}, "notes_on_the_results": {"notes": ["Another structure of this formula, one from OQMD in space group P4/mmm, lies 1 meV per atom above the crystal, which counts as a tie, and has nearly the same volume.", "No lower state came from starting with parallel or opposed spins."]}, "run_times": {"relaxation_and_ground_state": ["The learned potential PET-MAD, first guess at the structure, which DFT may not use (6 atoms): 6 s on 4 vCPUs (AMD EPYC).", "r²SCAN single point, 8 runs (6 atoms): from 9 s (300 k-points, light settings) to 24 s (288 k-points, spin-polarised, light settings) on 4 vCPUs (Intel Xeon), summing to 2.4 min.", "r²SCAN single point, 4 runs (12 atoms, spin-polarised, light settings): from 8 s (150 k-points) to 16 s (144 k-points) on 16 vCPUs, summing to 48 s.", "r²SCAN relaxation (6 atoms, 375 k-points, 6 steps): 10 s on 16 vCPUs (Intel Xeon).", "r²SCAN single point with band energies (6 atoms, 480 k-points, bands at 482 k-points): 9 s on 16 vCPUs (Intel Xeon).", "Together these used 28 vCPU-minutes."]}}